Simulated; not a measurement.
{"formula": "MgAl2Te2Se2", "space_group": "C2", "property": "infrared spectrum", "method": {"name": "r²SCAN+rVV10, from the harmonic vibrations at Γ and the Born charges, with the response to a field in r²SCAN", "program": "dft", "known_error": "In our tests of r²SCAN on 200 measured infrared and Raman lines of 41 crystals, half of the frequencies were within 1.6% and nine in ten within 7%, soft ones worst, but no intensity was compared with a measurement."}, "notes": ["By symmetry, the optical modes are 8A + 10B, seen in both Raman and infrared spectra.", "Only a few kinds of bond are examined in naming a mode's motion, so it may also stretch others.", "The lines are at their harmonic, transverse frequencies. Stability away from Γ wasn't calculated. Intensities are areas, averaged over directions and for a mole of the formula as it's written. A relative one has the largest as 100. Brackets give the direction of the field that is absorbed. Only the main shares of the kinetic energy are given.", "The values leave out spin–orbit coupling.", "The remaining notes are on the crystal's structure and ground state.", "The gap in r²SCAN+rVV10 is typically 20 to 30% too narrow, by our tests.", "With spin–orbit coupling a gap in r²SCAN+rVV10 is usually too narrow, so it needn't be nearer the real one than the gap without."], "structure": {"cell": {"a": 8.35, "b": 11.125, "c": 5.927, "beta": 133.2}, "sites": [["Mg", "2a", 0, 0, 0], ["Al", "2a", 0, 0.4936, 0], ["Al", "2b", 0, 0.7287, 0.5], ["Te", "4c", 0.2256, 0.3515, 0.4817], ["Se", "4c", 0.2258, 0.6212, 0.984]], "relaxed_in": "r²SCAN+rVV10", "starting_structure": "a calculated one from the Open Quantum Materials Database"}, "values": {"infrared_active_lines": 18, "strongest_line_cm-1": 295, "its_intensity_km_per_mol": 447, "total_intensity_km_per_mol": 2247, "highest_polar_longitudinal_frequency_cm-1": 379, "lines": [{"frequency_cm-1": 64, "symmetry": "B (⊥ b)", "relative_intensity": 0, "raman_active": true, "kinetic_energy": "Te 63%, Se 24%"}, {"frequency_cm-1": 79, "symmetry": "B (⊥ b)", "relative_intensity": 2, "raman_active": true, "kinetic_energy": "Se 62%, Te 28%"}, {"frequency_cm-1": 94, "symmetry": "A (∥ b)", "relative_intensity": 0, "raman_active": true, "kinetic_energy": "Te 70%"}, {"frequency_cm-1": 102, "symmetry": "B (⊥ b)", "relative_intensity": 1, "raman_active": true, "kinetic_energy": "Te 63%, Se 22%"}, {"frequency_cm-1": 105, "symmetry": "A (∥ b)", "relative_intensity": 1, "raman_active": true, "kinetic_energy": "Te 84%"}, {"frequency_cm-1": 115, "symmetry": "B (⊥ b)", "relative_intensity": 0, "raman_active": true, "kinetic_energy": "Se 72%, Al 18%"}, {"frequency_cm-1": 123, "symmetry": "A (∥ b)", "relative_intensity": 2, "raman_active": true, "kinetic_energy": "Se 84%"}, {"frequency_cm-1": 157, "symmetry": "A (∥ b)", "relative_intensity": 0, "raman_active": true, "kinetic_energy": "Se 67%, Te 26%"}, {"frequency_cm-1": 179, "symmetry": "A (∥ b)", "relative_intensity": 0, "raman_active": true, "kinetic_energy": "Se 56%, Te 40%"}, {"frequency_cm-1": 237, "symmetry": "B (⊥ b)", "relative_intensity": 47, "raman_active": true, "kinetic_energy": "Mg 84%"}, {"frequency_cm-1": 254, "symmetry": "A (∥ b)", "relative_intensity": 39, "raman_active": true, "kinetic_energy": "Mg 69%, Se 20%"}, {"frequency_cm-1": 268, "symmetry": "B (⊥ b)", "relative_intensity": 49, "raman_active": true, "kinetic_energy": "Mg 81%, Se 15%"}, {"frequency_cm-1": 295, "symmetry": "A (∥ b)", "relative_intensity": 100, "raman_active": true, "kinetic_energy": "Al 75%, Se 17%", "motion": "stretches Al–Se"}, {"frequency_cm-1": 304, "symmetry": "B (⊥ b)", "relative_intensity": 69, "raman_active": true, "kinetic_energy": "Al 85%"}, {"frequency_cm-1": 323, "symmetry": "B (⊥ b)", "relative_intensity": 55, "raman_active": true, "kinetic_energy": "Al 79%, Se 18%", "motion": "stretches Al–Se"}, {"frequency_cm-1": 343, "symmetry": "B (⊥ b)", "relative_intensity": 73, "raman_active": true, "kinetic_energy": "Al 89%"}, {"frequency_cm-1": 351, "symmetry": "A (∥ b)", "relative_intensity": 28, "raman_active": true, "kinetic_energy": "Al 87%", "motion": "stretches Al–Se"}, {"frequency_cm-1": 361, "symmetry": "B (⊥ b)", "relative_intensity": 36, "raman_active": true, "kinetic_energy": "Al 86%", "motion": "stretches Al–Se"}]}, "ground_state": {"method": "r²SCAN+rVV10", "program": "dft", "energy_above_hull_meV_per_atom": 14, "magnetic_order": "none"}, "notes_on_the_results": {"notes": ["The Born charges, as means over directions and each element's atoms, are 2.04 for Mg, 2.43 for Al, −1.53 for Te and −1.92 for Se. A line's dipole needn't follow from the mean Born charges, since their principal values run from −2.07 to −0.80 for Te and from −2.56 to −1.20 for Se."]}, "run_times": {"this_property": ["r²SCAN+rVV10 finite-difference Γ-point phonons with their ground state (7 atoms, 75 k-points): 55 s on 16 vCPUs (AMD EPYC).", "r²SCAN DFPT permittivity and Born charges with their ground state (7 atoms, 75 k-points, further k-points of its own for the field's response): 32 s on 16 vCPUs (AMD EPYC).", "Together these used 23 vCPU-minutes."]}}